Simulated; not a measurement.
{"formula": "Ba2CaAu4Sn3", "space_group": "P-4m2", "property": "Bader charges", "method": {"name": "r²SCAN, with Bader's analysis of the density", "program": "our DFT code", "known_error": "In our tests on over 100 crystals, our DFT code's and VASP's mean charges of an element differed by 0.01 e in the median, and by about 0.3 e at most, in perchlorates, where our DFT code's match a calculation with all the electrons."}, "notes": ["Sites are numbered by element in the order of the structure's list, and are given only where an element's atoms differ by 0.05 e or more.", "A Bader charge is not an oxidation state: in a salt it's usually smaller, and in an alloy it also counts how the atoms share the space.", "Our own script averages the atoms' charges, and gives any maximum of the density on a bond between two like atoms of a non-metal or metalloid to those atoms.", "Electrons between the atoms, as in an electride, count as an atom's unless the density has a maximum there.", "The values leave out spin–orbit coupling."], "values": {"mean_charges_e": {"Ba": 1.3, "Ca": 1.36, "Au": -1.07, "Sn": 0.11}, "charges_of_unlike_sites_e": {"Au1": -0.86, "Au2": -0.85, "Au3": -1.29, "Sn1": -0.23, "Sn2": 0.28}, "mean_basin_volumes_Å3": {"Ba": 28.0, "Ca": 14.7, "Au": 30.3, "Sn": 26.4}}, "structure": {"cell": {"a": 4.864, "c": 11.468}, "sites": [["Ba", "2g", 0, 0.5, 0.2711], ["Ca", "1a", 0, 0, 0], ["Au", "1c", 0.5, 0.5, 0.5], ["Au", "1d", 0, 0, 0.5], ["Au", "2g", 0, 0.5, 0.8595], ["Sn", "1b", 0.5, 0.5, 0], ["Sn", "2g", 0, 0.5, 0.6218]], "relaxed_in": "r²SCAN", "starting_structure": "a calculated one from the Alexandria database"}, "ground_state": {"method": "r²SCAN", "program": "our DFT code", "energy_above_hull_meV_per_atom": 53, "magnetic_order": "none"}, "run_times": {"this_property": ["Our DFT code, r²SCAN single point with Bader charges (10 atoms, 294 k-points): 43 s on 4 vCPUs (AMD EPYC)."]}}